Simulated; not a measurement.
{"formula": "Zr5Rh2In4", "space_group": "Pbam", "property": "Bader charges", "method": {"name": "r²SCAN, with Bader's analysis of the density", "program": "our DFT code", "known_error": "In our tests on over 100 crystals, our DFT code's and VASP's mean charges of an element differed by 0.01 e in the median, and by about 0.3 e at most, in perchlorates, where our DFT code's match a calculation with all the electrons."}, "notes": ["Sites are numbered by element in the order of the structure's list, and are given only where an element's atoms differ by 0.05 e or more.", "A Bader charge is not an oxidation state: in a salt it's usually smaller, and in an alloy it also counts how the atoms share the space.", "Our own script averages the atoms' charges, and gives any maximum of the density on a bond between two like atoms of a non-metal or metalloid to those atoms.", "Electrons between the atoms, as in an electride, count as an atom's unless the density has a maximum there."], "structure": {"cell": {"a": 7.601, "b": 17.472, "c": 3.406}, "sites": [["Zr", "2a", 0, 0, 0], ["Zr", "4g", 0.1387, 0.4193, 0], ["Zr", "4g", 0.2385, 0.7219, 0], ["Rh", "4h", 0.0533, 0.3069, 0.5], ["In", "4h", 0.0596, 0.8501, 0.5], ["In", "4h", 0.1984, 0.5675, 0.5]], "relaxed_in": "r²SCAN", "starting_structure": "a measured one from the Crystallography Open Database"}, "values": {"mean_charges_e": {"Zr": 1.27, "Rh": -1.75, "In": -0.72}, "charges_of_unlike_sites_e": {"Zr1": 0.8, "Zr2": 1.23, "Zr3": 1.55, "In1": -0.61, "In2": -0.83}, "mean_basin_volumes_Å3": {"Zr": 16.3, "Rh": 22.8, "In": 24.8}}, "ground_state": {"method": "r²SCAN", "program": "our DFT code", "energy_above_hull_meV_per_atom": 0, "magnetic_order": "none"}, "run_times": {"this_property": ["Our DFT code, r²SCAN single point with Bader charges (22 atoms, 200 k-points): 30 s on 16 vCPUs (AMD EPYC)."]}}